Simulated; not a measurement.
{"subject": "A substitution in water: the P–O bond of O=P([O-])(O)[O:2][P:1](=O)(O)O, attacked in water by water, with 3 further water molecules", "context": "The etchant is met in rinses and every aqueous bath. Clusters and etchants are crossed systematically, so this needn't be a workable etch, and one step's rate isn't a film's etch rate.", "cluster_smiles": "O=P([O-])(O)[O:2][P:1](=O)(O)O", "etchant_smiles": "[OH2:3]", "numbered_atoms": "1 is the centre, 2 leaves it, and 3 or an atom like it attacks. Protons on N, O, S and halogens are free to move, so the names are of the starting forms.", "total_charge": -1, "method": {"search": "A learned potential (OrbMol-v2), with a correction for the solvent that we fitted to DFT, searched at random for the complexes, intermediates and saddles, with protons passing directly or by way of the other molecules. It kept only paths on which the named etchant breaks the named bond, though a water may bind the centre too, and which leave the cluster's other bonds whole. So an attack by another of the molecules, on another bond or on a capping group may be faster. Most of that search ran on a quicker network that we taught to copy the potential, which then refined the lowest. All structures are closed shells, so no path by way of radicals, or of the solid's own electrons and holes, was searched.", "structures_and_vibrations": "B3LYP-D4 in PySCF, in a C-PCM continuum of water with SMD's radii (but at least 2 Å for metals), then converged the lowest candidates, followed each saddle downhill to both its ends by relaxations in short steps, and gave the vibrations, by differences of its forces. Its basis is def2-SVP on H to F, and def2-TZVP on heavier atoms without the main groups' f functions, with diffuse functions on N, chalcogens and halogens. Every structure, vibration and energy here is from DFT or beyond. ", "energies": "Final energies are single points by PySCF, in the def2-TZVPD basis with density fitting, in SMD's continuum of water at 25 °C, with SMD18's radii for Br and I and at least 2 Å for each metal. Elements past Kr have def2's scalar-relativistic core potentials, and there is no other relativity, no spin–orbit coupling and no counterpoise correction. The second continuum is C-PCM, with 1.2 times the van der Waals radii (1.32 Å for H, and at least 2.4 Å for metals) and no surface tensions. The values in a vacuum are on the same structures. There most ions with two or more negative charges don't bind their last electrons, which only the basis holds in. CCSD(T) is a composite estimate of its basis limit in a vacuum, with ωB97M-V's solvation energy added: Hartree–Fock in quadruple zeta, MP2's correlation extrapolated from triple and quadruple zeta (both by PySCF), and Psi4's DLPNO-CCSD(T) less its local MP2 in triple zeta, with its normal cut-offs, but for a tight one on pairs and looser ones on triples. The bases are jun-cc-pV(n+d)Z for H, B to F and Al to Cl, cc-pwCVnZ for the d block, and aug-cc-pwCVnZ less its highest diffuse shell for the heavier p block, with core potentials from Cu on. The d block's outer cores and the heavier p block's d shells are correlated, and other cores are frozen. On 14 small reactions of ours, the local approximation was 0.014 eV (0.6% of their mean size) from canonical CCSD(T) on average, and at most 0.04 eV (3%), and bound every complex a little too weakly.", "charges_and_bond_orders": "Charges, Wiberg's bond orders (both in intrinsic atomic orbitals) and frontier levels are ωB97M-V's in SMD. Atoms are numbered by their lines in that point's own structure, and angles are in degrees.", "free_energies": "A free energy adds to each method's energy the zero-point and thermal terms of a rigid rotor and harmonic oscillator, with Grimme's free-rotor entropy for soft modes, at 1 mol/L. Each state is the lowest arrangement that was found for it, with no symmetry number or entropy of conformers, so values are for one bond. Changes of conformer and of hydrogen bonds, the moves of protons away from an intermediate's centre or within the reactants' and products' complexes, and a metal's uptake of water are all taken to be fast.", "barriers_and_rates": "The barrier is the largest rise in free energy along the path, from the separate reactants, their complex, or any intermediate that is reached before that rise's top. B3LYP-D4, with estimated thermal terms, judges which minima off the path are so reached. But where such a minimum seemed deep enough to raise the barrier, and its way in lay within about 30 kJ/mol of that top, ωB97M-V at 25 °C settles it for all methods. Every method's barrier is along the path that is lowest by ωB97M-V, which needn't be its own lowest. Rates are Eyring's, with no tunnelling or recrossing. The continuum is that of pure water at 25 °C at every temperature, which is a rough stand-in for a hot or concentrated bath, and its own entropy is counted in the energy. Bringing molecules together costs a gas's entropy here, so a barrier from the separate reactants probably grows too fast with temperature, by roughly 15 kJ/mol in 100 K, and these rates give no reliable activation energy."}, "known_errors": "These calculations missed their check against measurements, in every method. On 31 measured rates of molecules in water, ωB97M-V's barriers are 13 kJ/mol (17%) off on average, which is over a hundredfold in rate. It orders 49 of 53 clearly different pairs of molecules' rates rightly, but its differences are about as far off as the measured ones are large. Against 19 etch rates of Si, Ge and their compounds, each taken as one site's barrier, it's 27 kJ/mol (30%) off, and orders only 16 of 21 clear pairs rightly, so it doesn't predict selectivities. Its 22 activation energies are 30 kJ/mol (51%) too low on average. No molecule tested an oxidation, fluoride's attack on Si, or any bond of Si or Ge but Si–O, and nothing tested HfO₂, ZrO₂, a low-k film or any III–V compound but AlN. For 11 hydrolyses on phosphorus, ωB97M-V's barriers are 12 kJ/mol (12%) off on average. In our own tests, three new searches in place of the one, with an earlier and less thorough way of following them up, moved 102 barriers by 4 kJ/mol (6%) on average, 13 of them by over 10, and by at most 26. Converging and vibrating the structures again in a triple-zeta basis on every atom moved 21 smaller cases' barriers by 1.2 kJ/mol (1.4%) on average, and by at most 4. The forces leave out the grid's response. Adding it, on a finer grid, moved 34 structures' free energies by 0.3 kJ/mol on average (0.4% of a typical barrier), and by at most 3.", "separate_reactants": {"about": "The zero of every level is the cluster alone at 1 mol/L, and the etchant together with its waters at 13.8 mol/L, which is pure water's 55.3 shared among such clusters, each in the continuum.", "cluster": {"centre": "P6", "centre's_charge": 2.28, "centre's_neighbours": [{"atoms": "P6–O5", "group": "O(P), which leaves", "length_ang": 1.592, "bond_order": 0.73, "charge": -0.95, "hydrogen_bonds_accepted": 0}, {"atoms": "P6–O7", "group": "O", "length_ang": 1.468, "bond_order": 1.22, "charge": -1.07, "hydrogen_bonds_accepted": 0, "angle_from_the_leaving_atom": 113}, {"atoms": "P6–O8", "group": "OH", "length_ang": 1.569, "bond_order": 0.82, "charge": -0.88, "hydrogen_bonds_accepted": 0, "angle_from_the_leaving_atom": 105}, {"atoms": "P6–O9", "group": "OH", "length_ang": 1.585, "bond_order": 0.77, "charge": -0.85, "hydrogen_bonds_accepted": 0, "angle_from_the_leaving_atom": 106}], "highest_filled_eV": -10.76, "lowest_empty_eV": 0.791}, "etchant_with_its_waters": {"molecules": "4 H₂O", "highest_filled_eV": -11.552}}, "mechanism": "direct: no adduct of the new group was found to lie on the path", "lowest_path_found": [{"point": "the reactants' complex", "molecules": "H₃P₂O₇⁻ + 4 H₂O", "free_energy_at_25_C_kJ_per_mol": {"ωB97M-V": -18.2, "PBE0-D3(BJ)": -26.7, "r²SCAN-D4": -30.5, "LC-ωPBE-D3(BJ)": -18.9, "CCSD(T)": -13.6, "ωB97M-V in C-PCM": -18.2}, "energy_without_thermal_terms_by_ωB97M-V_kJ_per_mol": -75.1, "centre": "P6", "centre's_charge": 2.27, "centre's_neighbours": [{"atoms": "P6–O5", "group": "O(P), which leaves", "length_ang": 1.587, "bond_order": 0.73, "charge": -0.96, "hydrogen_bonds_accepted": 0}, {"atoms": "P6–O7", "group": "OH", "length_ang": 1.554, "bond_order": 0.85, "charge": -0.89, "hydrogen_bonds_accepted": 0, "angle_from_the_leaving_atom": 107}, {"atoms": "P6–O8", "group": "OH", "length_ang": 1.566, "bond_order": 0.82, "charge": -0.89, "hydrogen_bonds_accepted": 0, "angle_from_the_leaving_atom": 107}, {"atoms": "P6–O9", "group": "O", "length_ang": 1.484, "bond_order": 1.14, "charge": -1.06, "hydrogen_bonds_accepted": 1, "angle_from_the_leaving_atom": 109}]}, {"point": "saddle 1", "what": "Between the two ends of its descents, P6–O10 forms and P6–O5 breaks.", "unstable_mode_per_cm": "174i", "that_mode_mostly_changes": ["P6–O10", "O5–P6"], "free_energy_at_25_C_kJ_per_mol": {"ωB97M-V": 100.2, "PBE0-D3(BJ)": 97.5, "r²SCAN-D4": 84.2, "LC-ωPBE-D3(BJ)": 109.5, "CCSD(T)": 109.9, "ωB97M-V in C-PCM": 112.2}, "energy_without_thermal_terms_by_ωB97M-V_kJ_per_mol": 49.8, "centre": "P6", "centre's_charge": 2.16, "centre's_neighbours": [{"atoms": "P6–O5", "group": "O(P), which leaves", "length_ang": 2.413, "bond_order": 0.12, "charge": -1.02, "hydrogen_bonds_accepted": 1}, {"atoms": "P6–O7", "group": "O", "length_ang": 1.49, "bond_order": 1.14, "charge": -1.03, "hydrogen_bonds_accepted": 1, "angle_from_the_leaving_atom": 91}, {"atoms": "P6–O8", "group": "O", "length_ang": 1.497, "bond_order": 1.1, "charge": -1.01, "hydrogen_bonds_accepted": 2, "angle_from_the_leaving_atom": 90}, {"atoms": "P6–O9", "group": "O", "length_ang": 1.484, "bond_order": 1.16, "charge": -1.02, "hydrogen_bonds_accepted": 1, "angle_from_the_leaving_atom": 93}, {"atoms": "P6–O10", "group": "OH₂", "length_ang": 2.513, "bond_order": 0.09, "charge": -0.77, "hydrogen_bonds_accepted": 0, "angle_from_the_leaving_atom": 176}]}, {"point": "the products' complex", "molecules": "H₃PO₄ + H₂PO₄⁻ + 3 H₂O", "free_energy_at_25_C_kJ_per_mol": {"ωB97M-V": -41.0, "PBE0-D3(BJ)": -49.5, "r²SCAN-D4": -51.3, "LC-ωPBE-D3(BJ)": -42.9, "CCSD(T)": -39.3, "ωB97M-V in C-PCM": -41.1}, "energy_without_thermal_terms_by_ωB97M-V_kJ_per_mol": -89.9, "centre": "P6", "centre's_charge": 2.25, "centre's_neighbours": [{"atoms": "P6–O5", "group": "OH(P), which leaves", "length_ang": 3.559, "bond_order": 0, "charge": -0.89, "hydrogen_bonds_accepted": 0}, {"atoms": "P6–O7", "group": "OH", "length_ang": 1.606, "bond_order": 0.74, "charge": -0.87, "hydrogen_bonds_accepted": 0}, {"atoms": "P6–O8", "group": "O", "length_ang": 1.501, "bond_order": 1.06, "charge": -1.05, "hydrogen_bonds_accepted": 1}, {"atoms": "P6–O9", "group": "O", "length_ang": 1.519, "bond_order": 0.97, "charge": -1.0, "hydrogen_bonds_accepted": 3}, {"atoms": "P6–O10", "group": "OH", "length_ang": 1.579, "bond_order": 0.8, "charge": -0.89, "hydrogen_bonds_accepted": 0}]}], "barrier": {"at_25_C_kJ_per_mol": {"ωB97M-V": 118.4, "PBE0-D3(BJ)": 124.2, "r²SCAN-D4": 114.7, "LC-ωPBE-D3(BJ)": 128.5, "CCSD(T)": 123.4, "ωB97M-V in C-PCM": 130.4}, "range_over_the_methods_kJ_per_mol": 15.7, "that_range_as_percent_of_ωB97M-V's_barrier": 13, "by_ωB97M-V_it_runs": "from the reactants' complex to saddle 1", "its_parts_by_ωB97M-V_kJ_per_mol": {"energy_in_a_vacuum": 184.0, "the_continuum": -59.2, "zero_point_energy": -3.5, "thermal_enthalpy": 1.7, "minus_T_times_entropy": -4.7}, "the_same_rise_by_the_structures'_B3LYP-D4_kJ_per_mol": 110.4}, "rates": [{"celsius": 25, "barrier_by_ωB97M-V_kJ_per_mol": 118.4, "log10_of_the_rate_per_second_in_pure_water": {"ωB97M-V": -8.0, "PBE0-D3(BJ)": -9.0, "r²SCAN-D4": -7.3, "LC-ωPBE-D3(BJ)": -9.7, "CCSD(T)": -8.8, "ωB97M-V in C-PCM": -10.1}}, {"celsius": 80, "barrier_by_ωB97M-V_kJ_per_mol": 117.9, "log10_of_the_rate_per_second_in_pure_water": {"ωB97M-V": -4.6, "PBE0-D3(BJ)": -5.4, "r²SCAN-D4": -4.0, "LC-ωPBE-D3(BJ)": -6.1, "CCSD(T)": -5.3, "ωB97M-V in C-PCM": -6.3}}, {"celsius": 160, "barrier_by_ωB97M-V_kJ_per_mol": 122.3, "log10_of_the_rate_per_second_in_pure_water": {"ωB97M-V": -1.8, "PBE0-D3(BJ)": -1.9, "r²SCAN-D4": -0.7, "LC-ωPBE-D3(BJ)": -2.9, "CCSD(T)": -3.0, "ωB97M-V in C-PCM": -3.2}}], "another_path": {"mechanism": "dissociative: the bond breaks before the new group binds", "points": ["the reactants' complex", {"point": "held point 1", "what": "No lower saddle was found for this part, in which P6–O5 breaks and H24 moves from O13 to O5. In its place this is the structure relaxed with O5–P6 held apart, from which DFT falls to the bonded side when it's let go.", "force_left_on_that_bond_eV_per_ang": 0.08, "free_energy_at_25_C_kJ_per_mol": {"ωB97M-V": 94.4, "PBE0-D3(BJ)": 87.0, "r²SCAN-D4": 77.7, "LC-ωPBE-D3(BJ)": 104.1, "CCSD(T)": 96.5, "ωB97M-V in C-PCM": 91.5}, "energy_without_thermal_terms_by_ωB97M-V_kJ_per_mol": 50.7, "note": "By ωB97M-V, with the thermal terms, it lies under a neighbouring minimum, and so is no barrier from that side.", "centre": "P6", "centre's_charge": 2.16, "centre's_neighbours": [{"atoms": "P6–O5", "group": "OH(P), which leaves", "length_ang": 3.327, "bond_order": 0, "charge": -0.9, "hydrogen_bonds_accepted": 0}, {"atoms": "P6–O7", "group": "O", "length_ang": 1.482, "bond_order": 1.21, "charge": -0.99, "hydrogen_bonds_accepted": 1, "angle_from_the_leaving_atom": 90}, {"atoms": "P6–O8", "group": "O", "length_ang": 1.492, "bond_order": 1.14, "charge": -0.97, "hydrogen_bonds_accepted": 2, "angle_from_the_leaving_atom": 76}, {"atoms": "P6–O9", "group": "O", "length_ang": 1.475, "bond_order": 1.27, "charge": -1.01, "hydrogen_bonds_accepted": 0, "angle_from_the_leaving_atom": 104}]}, {"point": "intermediate 1", "what": "an intermediate with the bond broken and nothing in its place", "molecules": "H₃PO₄ + PO₃⁻ + 4 H₂O", "free_energy_at_25_C_kJ_per_mol": {"ωB97M-V": 104.0, "PBE0-D3(BJ)": 97.1, "r²SCAN-D4": 89.1, "LC-ωPBE-D3(BJ)": 114.7, "CCSD(T)": 105.4, "ωB97M-V in C-PCM": 107.8}, "energy_without_thermal_terms_by_ωB97M-V_kJ_per_mol": 58.0, "centre": "P6", "centre's_charge": 2.17, "centre's_neighbours": [{"atoms": "P6–O5", "group": "OH(P), which leaves", "length_ang": 3.662, "bond_order": 0, "charge": -0.86, "hydrogen_bonds_accepted": 1}, {"atoms": "P6–O7", "group": "O", "length_ang": 1.489, "bond_order": 1.16, "charge": -0.96, "hydrogen_bonds_accepted": 2, "angle_from_the_leaving_atom": 38}, {"atoms": "P6–O8", "group": "O", "length_ang": 1.488, "bond_order": 1.17, "charge": -0.97, "hydrogen_bonds_accepted": 2, "angle_from_the_leaving_atom": 80}, {"atoms": "P6–O9", "group": "O", "length_ang": 1.472, "bond_order": 1.29, "charge": -1.0, "hydrogen_bonds_accepted": 0, "angle_from_the_leaving_atom": 157}]}, {"point": "held point 2", "what": "No lower saddle was found for this part, in which P6–O10 forms, H15 moves from O11 to O1, H18 moves from O10 to O11, H23 moves from O1 to O13 and H24 moves from O5 to O9. In its place this is the structure relaxed with P6–O10 held apart, from which DFT falls to the bonded side when it's let go.", "force_left_on_that_bond_eV_per_ang": 0.06, "free_energy_at_25_C_kJ_per_mol": {"ωB97M-V": 102.4, "PBE0-D3(BJ)": 95.6, "r²SCAN-D4": 85.8, "LC-ωPBE-D3(BJ)": 113.5, "CCSD(T)": 105.3, "ωB97M-V in C-PCM": 107.2}, "energy_without_thermal_terms_by_ωB97M-V_kJ_per_mol": 56.4, "note": "By ωB97M-V, with the thermal terms, it lies under a neighbouring minimum, and so is no barrier from that side.", "centre": "P6", "centre's_charge": 2.16, "centre's_neighbours": [{"atoms": "P6–O5", "group": "OH(P), which leaves", "length_ang": 3.757, "bond_order": 0, "charge": -0.87, "hydrogen_bonds_accepted": 1}, {"atoms": "P6–O7", "group": "O", "length_ang": 1.486, "bond_order": 1.18, "charge": -0.98, "hydrogen_bonds_accepted": 2, "angle_from_the_leaving_atom": 91}, {"atoms": "P6–O8", "group": "O", "length_ang": 1.475, "bond_order": 1.27, "charge": -1.01, "hydrogen_bonds_accepted": 0, "angle_from_the_leaving_atom": 147}, {"atoms": "P6–O9", "group": "O", "length_ang": 1.486, "bond_order": 1.17, "charge": -0.98, "hydrogen_bonds_accepted": 1, "angle_from_the_leaving_atom": 31}, {"atoms": "P6–O10", "group": "OH₂", "length_ang": 3.328, "bond_order": 0, "charge": -0.76, "hydrogen_bonds_accepted": 1, "angle_from_the_leaving_atom": 68}]}, "the products' complex"], "barrier_at_25_C_kJ_per_mol": {"ωB97M-V": 122.2, "PBE0-D3(BJ)": 123.8, "r²SCAN-D4": 119.5, "LC-ωPBE-D3(BJ)": 133.7, "CCSD(T)": 118.9, "ωB97M-V in C-PCM": 126.0}}, "net_reaction": {"about": "That bond's reaction with the neutral reagent, between separate molecules in the continuum with no explicit water, each at 1 mol/L but for water, which is pure. Against eight measured equilibria, ωB97M-V's net reactions are 28 kJ/mol (109%) too favourable for the four in which HF replaces a borate's OH, and 6 (47%) off on average for the rest.", "smiles": "O + O=P([O-])(O)OP(=O)(O)O >> O=P(O)(O)O + O=P([O-])(O)O", "free_energy_at_25_C_kJ_per_mol": {"ωB97M-V": -0.5, "PBE0-D3(BJ)": 3.3, "r²SCAN-D4": 2.6, "LC-ωPBE-D3(BJ)": 2.4, "CCSD(T)": 1.3, "ωB97M-V in C-PCM": 8.9}, "energy_without_thermal_terms_by_ωB97M-V_kJ_per_mol": 17.1}, "other_saddles_or_held_points": {"about": "These are the structures' own B3LYP-D4 energies, with no thermal terms, above the reactants' complex. None is on the paths above.", "list": [{"between": ["the reactants' complex", "an intermediate with the bond broken and nothing in its place"], "is_a_saddle": false, "energy_kJ_per_mol": 114.8, "changing_bonds_ang": ["O–P 3.33"]}, {"between": ["the products' complex", "an intermediate with the bond broken and nothing in its place"], "is_a_saddle": false, "energy_kJ_per_mol": 120.6, "changing_bonds_ang": ["P–O 3.33"]}]}, "starts_in_the_search": 9168, "series": ["O=P([O-])(O)[O:2][P:1](=O)(O)O with each etchant"], "structures_ang": {"the separate cluster": ["O -0.672 -1.769 0.524", "P -1.163 -0.801 -0.511", "O -2.597 -0.679 -0.856", "O -0.244 -1.026 -1.802", "O -0.678 0.698 0.009", "P 0.565 1.112 0.912", "O 0.365 2.393 1.601", "O 0.805 -0.121 1.853", "O 1.804 1.228 -0.068", "H -0.520 -0.520 -2.586", "H 0.314 -0.941 1.505", "H 2.019 0.427 -0.580"], "the reactants' complex": ["O 0.744 -1.376 -1.336", "P 0.152 -0.056 -1.719", "O 0.914 0.827 -2.656", "O -1.326 -0.211 -2.262", "O -0.157 0.795 -0.346", "P 0.558 1.268 0.990", "O 1.228 2.640 0.698", "O 1.731 0.267 1.261", "O -0.457 1.347 2.069", "O -1.738 -1.127 1.946", "O -2.841 -1.495 -0.552", "O 2.361 2.784 -1.568", "O 0.790 -2.124 1.237", "H -1.924 -0.736 -1.636", "H 1.424 -0.712 1.348", "H -1.402 -0.213 2.104", "H -2.469 -1.363 0.356", "H -2.269 -1.358 2.723", "H -2.814 -2.453 -0.698", "H 1.739 2.718 -0.204", "H 1.877 2.050 -2.044", "H 3.289 2.505 -1.535", "H -0.119 -1.953 1.570", "H 0.709 -2.024 0.253"], "saddle 1": ["O 1.843 2.154 2.786", "P 1.380 0.904 2.134", "O 2.499 0.419 1.089", "O 1.271 -0.257 3.228", "O 0.049 0.904 1.375", "P -0.421 -1.264 0.425", "O -0.286 -1.899 1.766", "O 0.795 -1.138 -0.439", "O -1.753 -0.846 -0.078", "O -0.758 -3.561 -0.538", "O -2.619 1.411 -1.256", "O -0.291 2.328 -0.695", "O 1.104 0.849 -2.260", "H 0.729 -1.010 2.868", "H 2.110 -0.215 0.438", "H -1.558 -3.942 -0.143", "H -1.246 2.074 -0.973", "H -0.972 -3.477 -1.481", "H -2.377 0.520 -0.893", "H -2.759 1.277 -2.206", "H 0.314 1.844 -1.368", "H -0.136 1.812 0.192", "H 2.050 1.058 -2.303", "H 1.034 0.056 -1.669"], "the products' complex": ["O -1.957 4.403 0.064", "P -1.421 3.069 -0.279", "O -0.353 3.174 -1.435", "O -2.564 2.101 -0.761", "O -0.711 2.383 0.953", "P -1.033 -1.045 0.052", "O -1.500 -1.755 1.415", "O -2.199 -0.435 -0.672", "O 0.054 -0.079 0.490", "O -0.446 -2.190 -0.862", "O 1.668 -3.375 0.101", "O 2.315 -1.178 1.568", "O 1.287 1.167 -1.609", "H -2.386 1.092 -0.735", "H 0.299 2.397 -1.529", "H -0.401 1.429 0.813", "H 0.360 -2.682 -0.486", "H 0.956 0.635 -0.845", "H -2.225 -2.393 1.303", "H 2.011 -2.650 0.686", "H 3.082 -0.693 1.229", "H 1.527 -0.698 1.213", "H 1.444 -4.104 0.699", "H 2.192 1.426 -1.372"], "held point 1": ["O -0.706 -1.070 2.482", "P -0.984 -0.177 1.327", "O -2.363 0.539 1.498", "O 0.142 0.931 1.216", "O -1.058 -0.891 -0.068", "P -0.243 1.310 -2.426", "O -1.629 1.833 -2.403", "O 0.675 1.647 -1.300", "O 0.245 0.484 -3.546", "O 1.184 -3.017 2.007", "O 2.822 -0.160 -1.095", "O -2.856 2.518 -0.060", "O 1.047 -2.204 -0.619", "H 0.309 1.278 0.296", "H 1.996 -2.789 2.484", "H 2.160 0.563 -1.159", "H 0.530 -2.323 2.266", "H -2.553 1.332 0.873", "H 3.347 0.051 -0.308", "H 1.744 -1.520 -0.780", "H -2.401 2.333 -0.917", "H -2.442 3.326 0.281", "H 1.238 -2.567 0.281", "H -0.207 -1.427 -0.331"], "intermediate 1": ["O -0.450 0.088 2.390", "P -0.647 1.564 1.906", "O -1.527 2.324 2.814", "O 0.777 2.231 1.769", "O -1.264 1.509 0.443", "P 1.830 0.904 -1.420", "O 0.372 1.128 -1.618", "O 2.401 1.171 -0.072", "O 2.679 0.437 -2.528", "O 0.949 -2.453 -0.850", "O 1.543 -1.205 1.466", "O -2.978 -0.718 -0.099", "O -1.149 -1.248 -2.121", "H 1.404 1.825 1.102", "H 0.336 -0.452 1.989", "H -2.526 0.111 0.160", "H 0.177 -2.054 -1.329", "H 1.685 -2.419 -1.480", "H 1.312 -1.676 0.618", "H 2.130 -0.483 1.177", "H -3.855 -0.441 -0.405", "H -1.859 -1.133 -1.446", "H -0.715 -0.374 -2.150", "H -0.626 1.361 -0.317"], "held point 2": ["O -0.821 -0.325 1.472", "P -1.444 1.058 1.060", "O -2.779 1.333 1.637", "O -0.405 2.143 1.510", "O -1.533 1.069 -0.522", "P 1.792 -0.036 -1.876", "O 1.660 -1.340 -1.175", "O 3.081 0.367 -2.471", "O 0.608 0.853 -1.992", "O 2.085 1.733 0.928", "O 1.998 -0.886 1.666", "O -2.774 -1.147 -1.823", "O -0.801 -2.199 -0.215", "H 0.577 1.995 1.273", "H 1.044 -0.750 1.827", "H -3.675 -1.350 -1.526", "H 0.049 -1.976 -0.659", "H 2.226 0.808 1.257", "H 2.716 2.289 1.409", "H 2.018 -1.240 0.756", "H -2.563 -0.282 -1.417", "H -1.510 -1.964 -0.861", "H -0.873 -1.108 0.781", "H -0.675 0.954 -1.037"]}, "run_times": ["search by a learned potential (OrbMol-v2) plus a model of solvation (24 atoms): 866 s on 32 vCPUs (AMD EPYC).", "convergence of saddles, with the descents to their ends, by B3LYP-D4 in C-PCM water, in PySCF, 5 runs (24 atoms): 192 to 957 s each on 8 vCPUs (AMD EPYC).", "relaxation of the lowest candidates by B3LYP-D4 in C-PCM water, in PySCF, 3 runs (24 atoms): 349 to 458 s each on 8 vCPUs (AMD EPYC).", "vibrations by B3LYP-D4 in C-PCM water, in PySCF, 7 runs (12 to 24 atoms): 127 to 1,028 s each on 16 vCPUs (AMD EPYC, Intel Xeon).", "search by a learned potential (OrbMol-v2) plus a model of solvation, 2 runs (12 atoms): 66 to 287 s each on 16 vCPUs (AMD EPYC, Intel Xeon).", "relaxation of the lowest candidates by B3LYP-D4 in C-PCM water, in PySCF, 5 runs (3 to 12 atoms): 17 to 145 s each on 4 vCPUs (AMD EPYC).", "vibrations by B3LYP-D4 in C-PCM water, in PySCF, 4 runs (3 to 12 atoms): 7 to 235 s each on 4 vCPUs (AMD EPYC, Intel Xeon).", "search by a learned potential (OrbMol-v2) plus a model of solvation, 3 runs (3 to 8 atoms): 10 to 161 s each on 4 vCPUs (AMD EPYC).", "def2-TZVPD single points in PySCF, in four functionals in SMD water, and in ωB97M-V also in C-PCM and a vacuum, 11 runs (3 to 24 atoms): 18 to 1,090 s each on 4 vCPUs (AMD EPYC, Intel Xeon)."]}